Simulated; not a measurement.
{"formula": "NbTcSi", "space_group": "P-62m", "property": "Bader charges", "method": {"name": "r²SCAN, with Bader's analysis of the density", "program": "our DFT code", "known_error": "In our tests on over 100 crystals, our DFT code's and VASP's mean charges of an element differed by 0.01 e in the median, and by about 0.3 e at most, in perchlorates, where our DFT code's match a calculation with all the electrons."}, "notes": ["Sites are numbered by element in the order of the structure's list, and are given only where an element's atoms differ by 0.05 e or more.", "A Bader charge is not an oxidation state: in a salt it's usually smaller, and in an alloy it also counts how the atoms share the space.", "Our own script averages the atoms' charges, and gives any maximum of the density on a bond between two like atoms of a non-metal or metalloid to those atoms.", "Electrons between the atoms, as in an electride, count as an atom's unless the density has a maximum there."], "caution": "The crystal's structure or ground state is in some doubt; see the notes after the results.", "structure": {"cell": {"a": 6.826, "c": 3.289}, "sites": [["Nb", "3f", 0.4024, 0, 0], ["Tc", "3g", 0.7423, 0, 0.5], ["Si", "1a", 0, 0, 0], ["Si", "2d", "1/3", "2/3", 0.5]], "relaxed_in": "r²SCAN", "starting_structure": "a calculated one from the Open Quantum Materials Database"}, "values": {"mean_charges_e": {"Nb": 1.16, "Tc": -0.57, "Si": -0.59}, "charges_of_unlike_sites_e": {"Si1": -0.06, "Si2": -0.86}, "mean_basin_volumes_Å3": {"Nb": 13.3, "Tc": 16.7, "Si": 14.2}}, "ground_state": {"method": "r²SCAN", "program": "our DFT code", "energy_above_hull_meV_per_atom": 0, "magnetic_order": "none"}, "notes_on_the_results": {"notes": ["The remaining notes are on the crystal's structure and ground state.", "Learned potentials relaxed some other structures of this formula and put them higher, and DFT didn't calculate them, so one may still be lower."]}, "run_times": {"this_property": ["Our DFT code, r²SCAN single point with Bader charges (9 atoms, 960 k-points): 55 s on 4 vCPUs (Intel Xeon)."]}}